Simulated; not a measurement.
{"formula": "Sr2CuO2Br", "space_group": "R-3m", "property": "point defect", "of": {"defect": "interstitial H"}, "method": {"name": "HSE06 supercell at one k-point, with the atoms held where r²SCAN left them after a search in PBEsol, and corrected for its size", "program": "VASP 6.6.1, with our DFT code for the band gap and the permittivities, and pydefect 0.10.1 for the correction", "known_error": "Hydrogen's levels were 0.09 eV from measured ones on average in eight semiconductors, though in wide gaps it came out deep where a shallow state is also seen."}, "notes": ["Charges from +1 to −1 were calculated, in a supercell of 48 atoms whose images lie 10.7 Å apart. There, at one mean-value k-point, away from Γ, VASP relaxed eleven defect structures with PBEsol, and then, with r²SCAN, the best at each charge that the defect held. A relaxation stops, often at its first step in the second functional, once it is predicted to gain under 4 meV more in the first or 8 meV in the second, and that gain is counted. One that runs out of steps may have up to 50 meV left. The size correction (after Kumagai and Oba) uses a static permittivity of 7.4.", "Only its likeliest places were calculated, so a lower one may have been missed. Only the nearest neighbours are listed, so longer bonds may be left out.", "The remaining notes are on the crystal's structure and ground state.", "r²SCAN puts Cu's and Ag's filled d levels too high, so such a compound's gap is typically 0.8 to 1.5 eV too narrow, and can close."], "caution": "Some of these results are doubtful; see the notes after them.", "structure": {"cell": {"a": 4.043, "c": 28.322}, "sites": [["Sr", "6c", 0, 0, 0.2475], ["Cu", "3a", 0, 0, 0], ["O", "6c", 0, 0, 0.0633], ["Br", "3b", 0, 0, 0.5]], "relaxed_in": "r²SCAN", "starting_structure": "a measured one from the Crystallography Open Database"}, "values": {"host_band_gap_eV": 4.18, "stable_charges": [1, 0, -1], "transition_levels": [{"charges": "+1/0", "above_valence_band_eV": 2.42, "below_conduction_band_eV": 1.77}, {"charges": "0/-1", "above_valence_band_eV": 2.64, "below_conduction_band_eV": 1.55}]}, "ground_state": {"method": "r²SCAN", "program": "our DFT code", "energy_above_hull_meV_per_atom": 0, "magnetic_order": "none"}, "notes_on_the_results": {"notes": ["VASP then ran HSE06 on three of the defect's structures and on the perfect cell, with the atoms held. Those are the states that were stable in r²SCAN or might become so, and the hybrid hasn't tested any other charge. The valence-band top is the perfect cell's highest level, moved by r²SCAN's step from its k-point to the true top, and the gap of 4.2 eV is HSE06's by our DFT code.", "As the Fermi level rises through the gap, the defect's charge goes from +1 to 0, then −1. (+1/0) lies 2.42 eV above the valence-band top and 1.77 eV below the conduction-band bottom. (0/−1) lies 2.64 eV above the valence-band top and 1.55 eV below the conduction-band bottom.", "Counting from the valence-band top, the study from r²SCAN's energies, in the same gap, has (+1/0) at 2.00 eV; (0/−1) at 2.75 eV.", "At a charge of +1, it has 1 O at 0.99 Å. At a charge of 0, with one unpaired electron and 66% of the atoms' spin on two Cu, it has 2 Cu at 1.74 Å. At a charge of −1, it has 2 Cu at 1.98 Å and 2 Sr at 2.47 to 2.53 Å.", "The charge 0 is stable by only 0.11 eV, which is within this method's error, so it may not be stable at all. HSE06 often makes so wide a gap too narrow, by a few tenths of an eV or, in the widest, by over 2 eV, so levels may lie further from one edge or both than is given, and one just inside the true gap may be missed."]}, "run_times": {"this_property": ["Our DFT code, r²SCAN single point (6 atoms, 100 k-points): 4 s on 4 vCPUs (AMD EPYC).", "Our DFT code, HSE06 single point with band energies (6 atoms, 100 k-points, bands at 1 k-point): 21 s on 16 vCPUs (AMD EPYC).", "Our DFT code, r²SCAN single point with band energies (6 atoms, 144 k-points, bands at 4 k-points): 4 s on 4 vCPUs (AMD EPYC).", "Our DFT code, r²SCAN DFPT Γ-point phonons, permittivity and Born charges with their ground state (6 atoms, 121 k-points, further k-points of its own for the field's response): 15 s on 16 vCPUs (AMD EPYC).", "pydefect, finite-size charge corrections, 13 runs: 2 to 3 s each on 4 vCPUs, summing to 34 s.", "Its runs, timed or not, include those on the perfect crystal, and the semilocal search for the defect's structures."]}}